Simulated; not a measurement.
{"formula": "CuSCN", "space_group": "P6_3mc", "property": "point defect", "of": {"defect": "interstitial N"}, "method": {"name": "HSE06 supercell at one k-point, with the atoms held where r²SCAN left them after a search in PBEsol, and corrected for its size", "program": "VASP 6.6.1, with our DFT code for the band gap and the permittivities, and pydefect 0.10.1 for the correction", "known_error": "This sort of defect wasn't checked systematically, but donors' levels deeper than 0.1 eV were 0.3 eV from measured ones on average, and anion vacancies' 0.5 eV; it binds localised holes less deeply than our study in r²SCAN, by up to 2 eV in the widest gaps."}, "notes": ["Charges from +1 to −3 were calculated, in a supercell of 56 atoms whose images lie 10.0 Å apart. There, at one mean-value k-point, away from Γ, VASP relaxed 20 defect structures with PBEsol, and then, with r²SCAN, the best at each charge that the defect held. A relaxation stops, often at its first step in the second functional, once it is predicted to gain under 4 meV more in the first or 8 meV in the second, and that gain is counted. One that runs out of steps may have up to 50 meV left. The size correction (after Kumagai and Oba) uses a static permittivity of 4.8 to 6.4 by axis.", "Each charge's spin was chosen at a k-point that splits degenerate levels, and in PBEsol unless another came close there, so a higher one may be the true one. Only its likeliest places were calculated, so a lower one may have been missed. Only the nearest neighbours are listed, so longer bonds may be left out.", "The remaining notes are on the crystal's structure and ground state.", "r²SCAN puts Cu's and Ag's filled d levels too high, so such a compound's gap is typically 0.6 to 1.1 eV too narrow, and can close."], "caution": "Some of these results are doubtful; see the notes after them.", "values": {"host_band_gap_eV": 3.2, "stable_charges": [0, -1, -2, -3], "transition_levels": [{"charges": "0/-1", "above_valence_band_eV": 0.84, "below_conduction_band_eV": 2.36}, {"charges": "-1/-2", "above_valence_band_eV": 2.07, "below_conduction_band_eV": 1.13}, {"charges": "-2/-3", "above_valence_band_eV": 2.33, "below_conduction_band_eV": 0.86}]}, "structure": {"cell": {"a": 3.789, "c": 10.915}, "sites": [["Cu", "2b", "1/3", "2/3", 0], ["C", "2b", "1/3", "2/3", 0.2793], ["N", "2b", "1/3", "2/3", 0.1726], ["S", "2b", "1/3", "2/3", 0.4315]], "relaxed_in": "r²SCAN", "starting_structure": "a calculated one from the Materials Project"}, "ground_state": {"method": "r²SCAN", "program": "our DFT code", "energy_above_hull_meV_per_atom": 286, "magnetic_order": "none"}, "notes_on_the_results": {"notes": ["VASP then ran HSE06 on five of the defect's structures and on the perfect cell, with the atoms held. Those are the states that were stable in r²SCAN or might become so, and the hybrid hasn't tested any other charge. The valence-band top is the perfect cell's highest level, moved by r²SCAN's step from its k-point to the true top, and the gap of 3.2 eV is HSE06's by our DFT code.", "As the Fermi level rises through the gap, the defect's charge goes from 0 to −1, then −2, then −3. (0/−1) lies 0.84 eV above the valence-band top and 2.36 eV below the conduction-band bottom. (−1/−2) lies 2.07 eV above the valence-band top and 1.13 eV below the conduction-band bottom. (−2/−3) lies 2.33 eV above the valence-band top and 0.86 eV below the conduction-band bottom. No positive state was found to be stable in the gap.", "Counting from the valence-band top, the study from r²SCAN's energies, in the same gap, has (0/−1) at 0.91 eV; (−1/−2) at 2.08 eV; (−2/−3) at 2.26 eV. That study's energy at a charge of −2 isn't plain r²SCAN's, whose self-interaction tends to spread a carrier. The trapped hole's energy is taken from its orbital, as calculated in the same structure without that carrier.", "At a charge of −3, it has 3 C at 1.44 Å, and 3 C atoms have moved 0.8 Å towards it. At a charge of −2, with one unpaired electron and 52% of the atoms' spin on one N, it has 3 C at 1.41 to 1.48 Å, and 3 C atoms have moved 0.7 to 0.8 Å towards it. At a charge of −1, it has 1 C at 1.31 Å and 1 Cu at 1.92 Å, and one N atom has moved 1.1 Å away from it. At a charge of 0, with one unpaired electron and 72% of the atoms' spin on two N, it has 1 C at 1.33 Å and 1 Cu at 1.93 Å, and one N atom has moved 1.0 Å away from it.", "At a charge of 0, HSE06 leaves a force of 1.6 eV/Å, net of any in the perfect cell, on an atom, so that state might gain up to some tenths of an eV by relaxing. With self-interaction taken out, the study in r²SCAN traps a hole 2.26 eV from the valence-band top, at a charge of −2. Methods can differ by half an eV or more on such a carrier, even on one structure.", "HSE06 often makes so wide a gap too narrow, by a few tenths of an eV or, in the widest, by over 2 eV, so levels may lie further from one edge or both than is given, and one just inside the true gap may be missed."]}, "run_times": {"this_property": ["Our DFT code, r²SCAN single point (8 atoms, 108 k-points): 6 s on 4 vCPUs (Intel Xeon 6975P-C).", "Our DFT code, HSE06 single point with band energies (8 atoms, 108 k-points, bands at 2 k-points): 28 s on 16 vCPUs (AMD EPYC).", "Our DFT code, r²SCAN single point with band energies (8 atoms, 192 k-points, bands at 4 k-points): 6 s on 4 vCPUs (Intel Xeon 6975P-C).", "Our DFT code, r²SCAN DFPT Γ-point phonons, permittivity and Born charges with their ground state (8 atoms, 147 k-points, further k-points of its own for the field's response): 1.9 min on 4 vCPUs (Intel Xeon Platinum 8259CL).", "pydefect, finite-size charge corrections, 37 runs: 2 to 6 s each on 4 vCPUs, summing to 98 s.", "Its runs, timed or not, include those on the perfect crystal, and the semilocal search for the defect's structures."]}}